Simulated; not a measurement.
{"formula": "Zr6Zn6N", "space_group": "Fd-3m", "property": "electron–phonon coupling and superconductivity", "method": {"name": "An attempt at harmonic phonons and their coupling to the electrons by linear response in r²SCAN, without spin–orbit coupling, and then at the isotropic Eliashberg equations, with an assumed μ* of 0.13, the conventional value (arXiv:cond-mat/9604124), which we take at the phonons' root mean square energy", "program": "dft", "known_error": "In our tests on 39 superconductors it gave 0.3 to 5.5 times the measured transition temperature, and typically 1.3 times, on 20 its λ was typically 1.5 times the value inferred from experiment, and a few metals that hardly superconduct, or don't, got transitions of up to 12 K."}, "notes": ["The DFT code relaxed the crystal again in r²SCAN, where its volume is the same. Linear response gave its harmonic phonons and their coupling to the electrons, on a mesh that stands for a supercell 12 Å wide. The electrons' smearing of 0.4 eV, with which the phonons were calculated, can hide a weak charge-density wave. For the sums over the Fermi surface, the phonons and their coupling were interpolated onto a much denser mesh."], "caution": "Some of these results are doubtful; see the notes after them.", "values": {"electron_phonon_coupling_lambda": null, "superconducting_temperature_K": null}, "structure": {"origin_choice": 2, "cell": {"a": 12.027}, "sites": [["Zr", "48f", 0.4345, 0.125, 0.125], ["Zn", "16c", 0, 0, 0], ["Zn", "32e", 0.2054, 0.2054, 0.2054], ["N", "8b", 0.375, 0.375, 0.375]], "relaxed_in": "r²SCAN", "starting_structure": "a guess, made by putting other elements into another crystal's structure, and relaxing or resizing it with learned potentials"}, "ground_state": {"method": "r²SCAN", "program": "dft", "energy_above_hull_meV_per_atom": 5, "magnetic_order": "ferromagnetic", "kind_of_order_is_decided_in_this_method": false}, "notes_on_the_results": {"notes": ["No value is given. The ground state has moments, which a run in PBEsol didn't keep, and this calculation is of the crystal without them.", "Its Fermi surface has features that are too fine for the mesh. There were 2 runs, in which the phonons' mesh, the k-points and the Fermi surface's mesh stood for supercells of the following widths. At 12, 36 and 96 Å, the Fermi surface wasn't well resolved, and λ was 1.36. At 12, 36 and 144 Å, the same happened. No larger mesh was tried, by our limits on a calculation's memory and time. The run's numbers follow all the same. They may be far off.", "Coupling: λ = 1.36, with 1.29 states per eV per atom at r²SCAN's Fermi level. The density of states is averaged over much less than 0.1 eV, and a mean over that range differs from it. The phonons that couple have a logarithmic mean of 17.1 meV and a root mean square of 22.4 meV, so λ⟨ω²⟩ = 682 meV². That product goes inversely as the mass of the atoms that move, so it weighs light atoms most, and compares the strength of scattering only between crystals of like masses. The highest phonon is 53.4 meV.", "Phonons under 17.5 meV give half of λ. By wavevector, the 49% of the zone that couples most strongly gives half. The three lowest of the 78 branches give 11%. By the atoms that move, Zr gives 0.72, Zn gives 0.54 and N gives 0.11.", "Transition: the isotropic Eliashberg equations give 19.2 K with an assumed repulsion of μ* = 0.13 at the phonons' root mean square energy, 22.0 K with 0.10 and 16.7 K with 0.16. McMillan's formula gives 18.6 K, and Allen and Dynes's 20.4 K.", "The anisotropic equations, which let the gap vary over the Fermi surface as it can in a clean crystal, and follow the density of states away from the Fermi level, give 18.9 K. At a quarter of that temperature, the middle 90% of the states at the Fermi level have gaps of 2.69 to 4.00 meV, a spread of 38% of their mean.", "The coupling makes the electrons 1 + λ = 2.36 times as heavy, and with that their heat capacity over the temperature is γ = 93.70 mJ/(mol K²) per formula unit. The bands alone give a plasma energy of E = 2.0 eV and a Fermi speed of v = 0.14 × 10⁶ m/s, in the mean over directions. Without defects, the London penetration depth is then ħc√(1 + λ)/E = 155 nm. Mitrović's fit gives a superconducting gap of Δ = 3.49 meV for the isotropic transition, and so a coherence length of ħv/(πΔ(1 + λ)) = 3.5 nm.", "With an eighth of the points on the mesh for the Fermi surface, λ comes out 3% lower, and the transition 0.7 K lower. The density of states on the mesh for the Fermi surface is 13% above the converged one, so λ is probably about as much too high. The figure that is given for the states at the Fermi level is the converged one, and not the mesh's. These numbers are from the run at 12, 36 and 144 Å. At q = (0.5, 0.5, 0.5) in the reciprocal axes of the cell that is given, where a distortion would double the primitive cell, the phonons are merely interpolated, so an instability there could be missed.", "Its λ is over 1.3, and one so large is often overstated. In our test, three compounds with one got about two to four times the λ that measurements give. The Fermi level lies on a narrow peak, where the density of states is 59% above its mean over about 0.2 eV either way. The smeared phonons don't feel that peak, and scattering would wash it out, so λ may be too high. Spin fluctuations are left out, and if they are strong here they would lower the transition, or remove it.", "The remaining notes are on the crystal's structure and ground state.", "The magnetic order is undecided, since the lowest states are too close to rank with confidence. DFT often gives a metal weak moments that the real one lacks, so this one's may not be real."]}, "run_times": {"this_property": ["r²SCAN single point, 2 runs (26 atoms): 12 s (3×3×3 k-mesh) and 24 s (6×6×6 k-mesh) on 4 vCPUs (AMD EPYC).", "r²SCAN relaxation (26 atoms, 5×5×5 k-mesh, 4 steps): 11 s on 16 vCPUs (AMD EPYC).", "r²SCAN DFPT electron–phonon coupling with its ground state, Boltzmann resistivity and Eliashberg equations, 2 runs (26 atoms, 108 k-points, 4-point q-mesh): 1.7 h (2,048-point fine k- and q-mesh) and 1.9 h (6,912-point fine k- and q-mesh) on 60 vCPUs (Intel Xeon).", "Together these used 221 vCPU-hours."]}}